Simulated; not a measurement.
{"formula": "Ba8PN3Br4", "space_group": "R-3m", "property": "band gap", "method": {"name": "HSE06, without phonons or spin–orbit coupling, but for the values that name the coupling", "program": "dft", "known_error": "In our tests on 150 semiconductors to which it gave 1 to 4 eV, HSE06 missed the measured gap by 0.3 eV on average, and was up to about 1 eV too narrow in ionic ones."}, "notes": ["Whether the gap is direct is left open, since the calculated cell is nearly 4 copies of a smaller one, whose bands it folds together."], "values": {"band_gap_eV": 1.86, "gap_type": null, "least_direct_gap_eV": null, "band_gap_with_spin_orbit_eV": 1.83}, "structure": {"cell": {"a": 8.51, "c": 23.632}, "sites": [["Ba", "6c", 0, 0, 0.27], ["Ba", "18h", 0.1546, 0.8454, 0.6025], ["P", "3a", 0, 0, 0], ["N", "9e", 0.5, 0, 0], ["Br", "3b", 0, 0, 0.5], ["Br", "9d", 0.5, 0, 0.5]], "relaxed_in": "r²SCAN+rVV10", "starting_structure": "a calculated one from the Alexandria database"}, "ground_state": {"method": "r²SCAN+rVV10", "program": "dft", "energy_above_hull_meV_per_atom": 44, "band_gap_eV": 1.19, "magnetic_order": "none"}, "notes_on_the_results": {"notes": ["The gap with spin–orbit coupling is HSE06's, less the 0.03 eV that the coupling takes from the gap in r²SCAN on this structure."]}, "run_times": {"this_property": ["HSE06 single point with band energies (16 atoms, 50 k-points, bands at 2 k-points): 46 s on 16 vCPUs (Intel Xeon).", "r²SCAN single point, 2 runs (16 atoms): 12 s (25 k-points) and 24 s (108 k-points) on 4 vCPUs (Intel Xeon).", "r²SCAN single point with band energies (16 atoms, 25 k-points, bands at 35 k-points): 14 s on 16 vCPUs (Intel Xeon).", "r²SCAN single point with band energies (16 atoms, 25 k-points, bands at 3 k-points): 14 s on 4 vCPUs (Intel Xeon).", "r²SCAN+SOC single point with band energies (16 atoms, 25 k-points, with a search for the band edges over many further k-points): 25 s on 16 vCPUs (Intel Xeon).", "Together these used 26 vCPU-minutes.", "Of these, the runs added for a study of the band edges with spin–orbit coupling (methods run: r²SCAN, r²SCAN+SOC) used 14 vCPU-minutes.", "A calculation may also rest on runs that weren't added for it."]}}